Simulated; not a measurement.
{"formula": "Sr2CaReO6", "space_group": "P2_1/c", "property": "surface energy and work function", "of": {"face": "(0 0 1)", "terminations": ["O, with 2 Sr at 0.18 Å beneath it as cut", "O, with O at 0.09 Å and CaRe at 0.37 Å beneath it as cut"]}, "method": {"name": "r²SCAN on a slab", "program": "dft", "known_error": "In our r²SCAN tests on four faces of Fe and Ni, work functions were 0.25 to 1.0 eV too low, and Fe's mean surface energy matched measurement; other magnets' are untested."}, "notes": ["The slab was started in the crystal's magnetic order, and no other was tried at the face.", "The surface stress is rough: in our test on one face of a metal, it went from 0.8 to 1.9 N/m with the mesh and the thickness.", "The moments are sizes, for each element's outermost atoms, however deep those lie. Each is within a sphere whose radius is about 0.4 of its atom's shortest bond, so a change in that bond at the face changes the value by that alone.", "The cut breaks 17.9 Sr–O (2.53 to 2.85 Å), 3.0 Ca–O (2.27 Å) and 3.0 Re–O (1.93 Å) bonds per nm², for the two new faces together.", "The slab's two sides differ, so its energy and stress are their means, and any pair of numbers is in the order of the terminations.", "The slab is bare and stoichiometric. A learned potential (PET-OMat) chose its cut and starting positions, from which r²SCAN relaxed it, with its middle held. A reconstruction may have been missed, and no other thickness was tried.", "The values leave out spin–orbit coupling.", "The remaining notes are on the crystal's structure and ground state.", "Without a U, r²SCAN can turn an insulating oxide or halide with moments into a metal.", "The magnetic orders were compared without spin–orbit coupling, which is strong on Re, and can change which is lowest.", "r²SCAN can give a metal moments that are too large, or that the real one lacks, and can choose the wrong order."], "caution": "Some of these results are doubtful; see the notes after them.", "structure": {"cell": {"a": 5.739, "b": 5.842, "c": 9.964, "beta": 124.56}, "sites": [["Sr", "4e", 0.2581, 0.0428, 0.751], ["Ca", "2a", 0, 0, 0], ["Re", "2d", 0.5, 0, 0.5], ["O", "4e", 0.1949, 0.0229, 0.272], ["O", "4e", 0.267, 0.6831, 0.0347], ["O", "4e", 0.3607, 0.2283, 0.0451]], "relaxed_in": "r²SCAN", "starting_structure": "a calculated one from the Materials Project", "slab": {"atoms": 40, "thickness_A": 16.4, "surface_cell": {"a": 5.74, "b": 5.84, "gamma": 90.0}}}, "values": {"mean_surface_energy_J_per_m2": 1.04, "work_function_eV": [2.24, 3.29], "mean_tensile_surface_stress_averaged_over_directions_N_per_m": 0.2, "outer_atoms_move_out_from_slab_middle_A": [{"O": -0.01}, {"O": 0.7}], "moment_within_spheres_of_topmost_atoms_μB": [{"Re": 0.44}, {"Re": 0.33}], "their_moment_within_spheres_in_the_crystal_μB": [{"Re": 0.43}, {"Re": 0.43}]}, "ground_state": {"method": "r²SCAN", "program": "dft", "energy_above_hull_meV_per_atom": 0, "magnetic_order": "ferromagnetic", "kind_of_order_is_decided_in_this_method": false}, "notes_on_the_results": {"notes": ["Relaxing moves O atoms by up to 1.1 Å, so the values are of a face that has rearranged, and may no longer end as it was cut.", "The remaining notes are on the crystal's structure and ground state.", "The magnetic order is undecided, since the lowest states are too close to rank with confidence.", "Spin–orbit coupling takes the ground state's density of states at the Fermi level from 0.12 to 0.15 per eV per atom."]}, "run_times": {"this_property": ["The learned potential PET-OMat, first guess at the structure, which DFT may not use (20 atoms): 8 s on 4 vCPUs (Intel Xeon).", "The learned potential PET-OMat, screening and relaxations of candidate slabs, 3 runs (at most 96 atoms): from 2.7 min (1 face) to 6.3 min (14 faces) on 16 vCPUs, summing to 12 min.", "r²SCAN relaxation in a fixed cell, 4 runs (40 atoms, spin-polarised, cell with vacuum): from 90 s (35 k-points, 7 steps) to 6.4 min (35 k-points, 12 steps) on 16 vCPUs, summing to 16 min.", "r²SCAN single point, 5 runs (spin-polarised): from 46 s (20 atoms, 840 k-points) to 7.2 min (40 atoms, 70 k-points, cell with vacuum) on 16 vCPUs, summing to 18 min.", "r²SCAN single point, 2 runs (spin-polarised): 5 s (20 atoms, 840 k-points) and 14 s (40 atoms, 100 k-points, cell with vacuum) on one H100 GPU.", "r²SCAN single point with band energies (40 atoms, 70 k-points, bands at 22 k-points, spin-polarised, cell with vacuum): 5.5 min on 16 vCPUs (Intel Xeon).", "Together these used 14 vCPU-hours and 20 s of an H100.", "These runs were for 4 cuts of its faces together."]}}